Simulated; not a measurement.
{"formula": "TlMgScCl6", "space_group": "P-31c", "property": "band gap under pressure", "method": {"name": "r²SCAN+rVV10, from cells of slightly less and more volume with the shape and atoms relaxed, at 0 K", "program": "dft", "known_error": "In our tests of r²SCAN on nine mostly stiff crystals without moments, the gap's dE/d ln V was on average 1.0 eV from the measured one and its dE/dP 7 meV per GPa, though a soft crystal's error per GPa can be many times that."}, "notes": ["The slopes leave out spin–orbit coupling, which can change them.", "The remaining notes are on the crystal's structure and ground state.", "The gap of a halide in r²SCAN+rVV10 is typically 25 to 35% too narrow, by our tests."], "structure": {"cell": {"a": 6.491, "c": 13.744}, "sites": [["Tl", "2b", 0, 0, 0], ["Mg", "2c", "1/3", "2/3", 0.25], ["Sc", "2d", "2/3", "1/3", 0.25], ["Cl", "12i", 0.0008, 0.3747, 0.6459]], "relaxed_in": "r²SCAN+rVV10", "starting_structure": "a calculated one from the Alexandria database"}, "values": {"gap_slope_with_pressure_meV_per_GPa": -273, "gap_slope_with_log_volume_eV": 5.25, "least_direct_gap_slope_with_log_volume_eV": 5.36, "hydrostatic_bulk_modulus_GPa": 19.2}, "ground_state": {"method": "r²SCAN+rVV10", "program": "dft", "energy_above_hull_meV_per_atom": 16, "band_gap_eV": 3.6, "band_gap_with_spin_orbit_eV": 3.57, "magnetic_order": "none"}, "notes_on_the_results": {"notes": ["With 2% less and more volume (steps of 0.02 in ln V), and the shape and atoms relaxed, the pressure changes by +0.40 and −0.37 GPa, which is a bulk modulus of 19.2 GPa. Each 1% of volume changes a by 0.05% and c by 0.90%.", "The r²SCAN+rVV10 gap changes by −103 meV when squeezed and by +107 meV when stretched, so dE/d ln V is 5.25 eV and dE/dP is −272.7 meV per GPa.", "The least direct gap changes by −105 meV when squeezed and by +109 meV when stretched, so its dE/d ln V is 5.36 eV and its dE/dP is −278.6 meV per GPa."]}, "run_times": {"this_property": ["r²SCAN+rVV10 relaxation in a fixed cell, 5 runs (18 atoms, 108 k-points): from 6 s (2 steps) to 20 s (4 steps) on 16 vCPUs, summing to 64 s.", "r²SCAN+rVV10 single point with band energies, 3 runs (18 atoms, 32 k-points, bands at 18 k-points): 4 to 7 s each on 16 vCPUs, summing to 16 s.", "Together these used 21 vCPU-minutes."]}}